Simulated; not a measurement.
{"formula": "MnRhP", "space_group": "P-62m", "property": "vacancy", "of": {"defect": "Mn vacancy", "charge": 0}, "method": {"name": "r²SCAN supercell, relaxed in a fixed cell", "program": "dft", "known_error": "In 25 pure metals the vacancy's energy was 0.3 eV from the measured one on average and up to 1.1 eV off; no alloy or metallic compound was checked, and of magnetic compounds only two oxides, whose O vacancies were 0.3 and 0.9 eV too high."}, "notes": ["It is in an antiferromagnetic supercell of 108 atoms that repeats every 10.8 Å.", "In the compound the chemical potential of Mn is at most its element's, and wherever it is lower, the vacancy costs less by as much.", "The remaining notes are on the crystal's structure and ground state.", "A real form can lie above another if it is made at high pressure or temperature. DFT can also misrank two forms, as r²SCAN puts rutile above anatase, and hcp Co above bcc.", "r²SCAN can give a metal moments that are too large, or that the real one lacks, and can choose the wrong order.", "r²SCAN's large moments on Mn made several metals' volumes over 5% too large in our tests."], "caution": "The crystal's structure or ground state is in some doubt; see the notes after the results.", "structure": {"cell": {"a": 6.233, "c": 3.594}, "sites": [["Mn", "3f", 0.4075, 0, 0], ["Rh", "3g", 0.7392, 0, 0.5], ["P", "1a", 0, 0, 0], ["P", "2d", "1/3", "2/3", 0.5]], "relaxed_in": "r²SCAN", "starting_structure": "a calculated one from the Materials Project"}, "values": {"formation_energy_with_its_atom_put_in_its_element_eV": 1.03, "the_same_with_no_atom_moved_eV": 1.17, "element_as": "antiferromagnetic δ-Mn (space group Im-3m, lower in r²SCAN than its usual form)", "change_of_net_moment_muB": 3.8}, "ground_state": {"method": "r²SCAN", "program": "dft", "energy_above_hull_meV_per_atom": 7, "magnetic_order": "antiferromagnetic"}, "notes_on_the_results": {"notes": ["Relaxing moves the nearest atoms: 5 P by 0.02 to 0.16 Å inwards; 6 Rh by 0.02 Å outwards.", "A learned potential (PET-OMat) gave DFT its first guess, and found no other low minimum by pushing the atoms around this vacancy.", "The remaining notes are on the crystal's structure and ground state.", "The crystal lies 7 meV per atom above another structure of this formula, one built by analogy with a form of MnCoP, in space group Pnma.", "In its magnetic order, a distortion shifts atoms by up to 0.02 Å, which is averaged out in the structure that is given."]}, "run_times": {"this_property": ["The learned potential PET-OMat, relaxations of a supercell with a vacancy (107 atoms, 1 defect position): 60 s on 16 vCPUs (AMD EPYC).", "r²SCAN relaxation in a fixed cell, 2 runs (18 k-points, spin-polarised, 5 steps): 6.4 min (108 atoms) and 13 min (107 atoms) on 16 vCPUs (Intel Xeon).", "r²SCAN single point, 4 runs (spin-polarised): from 55 s (36 atoms, 54 k-points) to 20 min (107 atoms, 108 k-points) on 16 vCPUs (Intel Xeon), summing to 27 min.", "Together these used 13 vCPU-hours.", "Its runs, timed or not, include those on the perfect crystal, but not any shared ones behind its element's energy."]}}